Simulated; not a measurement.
{"formula": "LaScCu2As4", "space_group": "P4mm", "property": "plasma frequency and Fermi velocity", "method": {"name": "r²SCAN", "program": "The DFT code and BoltzTraP2 26.3.1", "known_error": "In our tests on 28 metals, its plasma frequencies missed the measured ones by 13% in the median and were mostly too high, most of all in the magnets Fe and FeSn, at 1.7 and 2.6 times the measured."}, "notes": ["BoltzTraP2 interpolated the bands from 2142 irreducible k-points. The sums over the Fermi surface are at 300 K, without spin–orbit coupling. The plasma frequency is Drude's, unscreened. All electrons are taken to have one mean free path λ, which isn't calculated. Correlations that make electrons heavier are left out."], "values": {"plasma_frequency_eV": 5.01, "rms_fermi_velocity_1e5_m_per_s": 9.48, "resistivity_times_mean_free_path_1e-16_ohm_m2": 20.8, "lowest_plasma_frequency_eV": 1.13, "highest_plasma_frequency_eV": 6.09, "resistivity_times_mean_free_path_along_best_axis_1e-16_ohm_m2": 14.2, "resistivity_times_mean_free_path_along_worst_axis_1e-16_ohm_m2": 294}, "structure": {"cell": {"a": 3.887, "c": 9.988}, "sites": [["La", "1a", 0, 0, 0], ["Sc", "1b", 0.5, 0.5, 0.4712], ["Cu", "2c", 0.5, 0, 0.7181], ["As", "1a", 0, 0, 0.5639], ["As", "1b", 0.5, 0.5, 0.8718], ["As", "2c", 0.5, 0, 0.2534]], "relaxed_in": "r²SCAN", "starting_structure": "a calculated one from the Open Quantum Materials Database"}, "ground_state": {"method": "r²SCAN", "program": "dft", "energy_above_hull_meV_per_atom": 35, "magnetic_order": "none"}, "notes_on_the_results": {"notes": ["The plasma frequency is 6.09 eV in the ab plane and 1.13 along c, with a root mean square of 5.01. On their own k-mesh, these sums have 0.20 states per eV and atom at the Fermi level.", "The resistivity times λ is 14.2 × 10⁻¹⁶ Ω m² in the ab plane and 294 along c, with a harmonic mean of 20.8."]}, "run_times": {"this_property": ["r²SCAN single point with band energies, 2 runs (8 atoms, 294 k-points): 32 s (bands at 60 k-points) and 39 s (bands at 140 k-points) on 4 vCPUs (AMD EPYC).", "r²SCAN single point with band energies, 8 runs (8 atoms, 294 k-points): from 15 s (bands at 355 k-points) to 29 s (bands at 1,071 k-points) on 16 vCPUs (AMD EPYC), summing to 3.0 min.", "BoltzTraP2, band interpolation and Boltzmann transport, 5 runs (8 atoms, 4 bands): from 6 s (60 irreducible k-points) to 36 s (2,142 irreducible k-points) on 4 vCPUs (AMD EPYC), summing to 68 s.", "Together these used 57 vCPU-minutes."]}}